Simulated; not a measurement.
{"formula": "MnFeSe4", "space_group": "P2/m", "property": "relaxed structure and formation energy", "method": {"name": "r²SCAN+rVV10", "program": "dft", "known_error": "On layered crystals in our tests, it missed measured formation enthalpies by 0.08 eV per atom and volumes by 1.9% on average. Its competing phases and elements may have used any of our builds. Put on one zero, their energies agreed within 0.13 meV per atom in nine of ten, but about one magnetic run in fifty ended in another state."}, "notes": ["A learned potential took the relaxation's first steps, and DFT finished it. No distortion of lower symmetry was looked for, except any that an order of spins or orbitals brings, so the crystal may be unstable against one.", "The hull is built from a list of measured and predicted phases of these elements, in the same method. Most of those were relaxed by a learned potential and then loosely by DFT, which in a few left the potential's cell as it was.", "In our tests the cohesive energies of 22 transition metals missed by 0.4 eV per atom on average, and a compound carries its elements' errors in proportion.", "The states at the Fermi level are averaged over about 0.1 eV.", "A label such as Se1 counts that element's sites, in the structure's order.", "Our list of phases has no other structure of this formula, so none was compared.", "Without a U, r²SCAN+rVV10 can turn an insulating sulfide or selenide with moments into a metal, as r²SCAN did GaV₄S₈ in our tests, though most such metals had no gap in HSE06 either.", "r²SCAN+rVV10 can give a metal moments that are too large, or that the real one lacks, and can choose the wrong order."], "caution": "Some of these results are doubtful; see the notes after them.", "values": {"formation_energy_eV_per_atom": -0.455, "energy_above_hull_meV_per_atom": 58, "cohesive_energy_eV_per_atom": 3.65, "band_gap_eV": 0.0, "states_at_fermi_level_per_eV_per_atom": 0.31, "unenhanced_sommerfeld_coefficient_mJ_per_K2_per_mol_of_atoms": 0.73, "density_g_per_cm3": 5.87, "volume_Å3_per_atom": 20.13, "magnetic_order": "ferrimagnetic", "kind_of_order_is_decided_in_this_method": false, "net_moment_μB_per_formula_unit": 3.09, "dimensions_of_bonding": 2, "is_polar": false, "nearest_neighbours_Å": {"Fe–Se": 2.43, "Mn–Se": 2.48}, "neighbours": {"Mn": "6 Se at 2.48 Å [MnSe₆ octahedron]", "Fe": "6 Se at 2.43 Å [FeSe₆ octahedron, angles 86 to 94°]", "Se1": "2 Fe at 2.43 Å and 1 Mn at 2.48 Å", "Se2": "1 Fe at 2.43 Å and 2 Mn at 2.48 Å"}, "shortest_distances_of_other_pairs_Å": {"Mn–Fe": 3.52, "Mn–Mn": 3.56, "Fe–Fe": 3.56}, "lowest_mixture_of_other_formulas": [{"formula": "FeSe2", "space_group": "Pnnm", "share_of_atoms": 0.5, "formation_energy_eV_per_atom": -0.341, "structure_is_from": "the Materials Project"}, {"formula": "MnSe2", "space_group": "P-3m1", "share_of_atoms": 0.5, "formation_energy_eV_per_atom": -0.685, "structure_is_by_analogy": true}], "energy_above_that_mixture_meV_per_atom": 58}, "structure": {"cell": {"a": 6.082, "b": 3.557, "c": 5.583, "beta": 89.77}, "sites": [["Mn", "1a", 0, 0, 0], ["Fe", "1e", 0.5, 0.5, 0], ["Se", "2m", 0.3407, 0, 0.241], ["Se", "2n", 0.1724, 0.5, 0.7519]], "relaxed_in": "r²SCAN+rVV10", "before_relaxation": {"source": "a calculated one from the Alexandria database", "space_group": "P2/m", "cell": {"a": 5.873, "b": 3.385, "c": 6.731, "beta": 90.08}, "sites": [["Mn", "1a", 0, 0, 0], ["Fe", "1e", 0.5, 0.5, 0], ["Se", "2m", 0.338, 0, 0.2144], ["Se", "2n", 0.1698, 0.5, 0.7823]]}}, "notes_on_the_results": {"notes": ["The crystal's relaxation moved far from the starting structure.", "Through its 6 Se, Mn shares edges with 2 Mn and 4 Fe. Through its 6 Se, Fe shares edges with 4 Mn and 2 Fe.", "The strongest bonds, judged by their lengths, form layers, and the shortest contact between those is Se–Se at 3.49 Å.", "The formation energy is relative to antiferromagnetic δ-Mn (lower in r²SCAN+rVV10 than its usual form), ferromagnetic bcc Fe and trigonal Se.", "The MnSe₂ in the mixture lies 50 meV per atom below a measured form, which is in space group Pa-3 (COD 1010097).", "The magnetic order is undecided, since the lowest states are too close to rank with confidence.", "In its magnetic order, a distortion shifts atoms by up to 0.02 Å, which is averaged out in the structure that is given. Before that averaging, half of Fe has 6 Se (2 at 2.44 and 4 at 2.45 Å) and half has 6 Se (4 at 2.41 and 2 at 2.42 Å)."]}, "run_times": {"relaxation_and_ground_state": ["The learned potential PET-OMat, first guess at the structure, which DFT may not use (6 atoms): 12 s on 4 vCPUs (AMD EPYC).", "r²SCAN+rVV10 single point, 6 runs (6 atoms, spin-polarised): from 15 s (72 k-points) to 22 s (240 k-points, light settings) on 4 vCPUs (AMD EPYC), summing to 1.9 min.", "r²SCAN+rVV10 single point, 32 runs (spin-polarised): from 7 s (12 atoms, 112 k-points, light settings) to 45 s (24 atoms, 120 k-points, light settings) on 16 vCPUs (AMD EPYC), summing to 9.8 min.", "r²SCAN+rVV10 relaxation, 8 runs (spin-polarised): from 30 s (6 atoms, 320 k-points, 7 steps) to 2.5 min (24 atoms, 180 k-points, 5 steps) on 16 vCPUs (AMD EPYC), summing to 9.8 min.", "r²SCAN+rVV10 single point (12 atoms, 144 k-points, spin-polarised, light settings): 34 s on 16 vCPUs (AMD EPYC).", "r²SCAN+rVV10 single point with band energies (12 atoms, 360 k-points, bands at 242 k-points, spin-polarised): 72 s on 16 vCPUs (AMD EPYC).", "Together these used 5.8 vCPU-hours."]}}